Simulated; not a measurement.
{"material": "amorphous SiO₂/largely crystalline HfO₂ with an oxide layer of 50% Ba and 50% Mg, at 10.9×10¹⁴ cations/cm²", "family": "thinner and thicker dipole layers between amorphous silica and largely crystalline hafnia", "design": {"dopant": "Ba", "codopant": "Mg", "share": 50, "cations": 12}, "added_cations_1e14_per_cm2": {"Ba": 5.44, "Mg": 5.44}, "method": "Learned potentials made this structure. NEP89 quenched the two films, and PET-MAD relaxed them, and then, with every mass set to 25 u, melted the middle of the stack at 5000 K, held it at 3200 K for 4.5 ps, cooled it to 1400 K in 9 ps and then to 100 K, and relaxed it. r²SCAN at 500 eV (PAW, Γ point, dipole correction) then relaxed it for up to 12 steps, towards 0.12 eV/Å. Atoms tagged 0 stayed where the potentials put them, and those tagged 2 moved as one body. The undoped stacks' and crystalline oxides' values were calculated beforehand in the DFT code, with the same PAW files. A threshold shift is the vacuum step of a blank, which is the same stack with a layer of HfO₂, less this stack's. The blank's layer has as many cations as this one. What HSE06 adds to the blank is taken from a blank with eight. No cell was tested for whether bonds still join the silica to the hafnia.", "check_against_measurements": "At this dose the method failed its check. With La, Al and Y, mean shifts from the blank were 0.37 V off, where predicting no shift gives 0.29, though the three came out in the measured order. From the stack with no layer, which wasn't the check's zero, they were 0.20 V off. The measured values were interpolated or scaled from other doses, and the other elements and quantities are unchecked at this one. No measured shift was compared for Ba. Measured with Mg alone, in other stacks: −0.2 V (Ritzenthaler et al., ICICDT 2015) and −0.5 V (Sato et al., VLSI Symposium 2008), both at unknown doses.", "limits": "There is no silicon channel, gate metal or fixed charge, and the layer was put at the interface by hand. The potentials have no explicit long-range electrostatics. PET-MAD's energies favour large dipoles more than r²SCAN's do, so it probably exaggerates differences between layers. The slab's free faces can set its gap. The melt's height is fixed by an assumed volume for each oxide, which the added thickness mostly repeats.", "note": "This is one small glass. Its step scatters from glass to glass by 0.6 to 1.2 V, depending on the layer, so only the mean of many is a prediction. A state's shares are as the DFT code divides it among the atoms, and another division would give other shares.", "zero_of_the_shifts": "The blank only adds HfO₂ to HfO₂, which should shift nothing, yet its vacuum step lies 0.41 ± 0.05 V from that of the stack with no layer, for an unknown cause. So the zero of these shifts is unsure by about that much, and those from the blank were mostly more negative than the measured ones.", "threshold_shift_of_all_cells_V": {"mean": -1.386, "standard_error": 0.094, "cells": 127, "mean_from_the_stack_with_no_layer": -0.976}, "r2SCAN": {"vacuum_step_hafnia_less_silica_eV": 0.301, "slab_gap_eV": 3.342, "highest_filled_state_shares": {"Si": 0.0, "O": 0.92, "Hf": 0.01, "Ba": 0.02, "Mg": 0.05}, "lowest_empty_state_shares": {"Si": 0.22, "O": 0.67, "Hf": 0.0, "Ba": 0.07, "Mg": 0.04}, "threshold_shift_V": -1.616, "largest_force_left_eV_per_angstrom": 0.098, "dopants": {"Ba": {"effective_coordination_number": 5.4, "oxygen_bond_angstrom": 2.708, "share_of_its_oxygens_on_Si": 0.46, "share_of_its_oxygens_on_Hf": 0.58}, "Mg": {"effective_coordination_number": 4.55, "oxygen_bond_angstrom": 2.048, "share_of_its_oxygens_on_Si": 0.46, "share_of_its_oxygens_on_Hf": 0.54}}, "Si_O_Si_bridges": 42, "oxygens_on_one_Si": 12, "O_O_bonds": 0}, "structure_from_the_learned_potentials": {"cell_angstrom": [10.5, 10.5, 30.0], "elements": "Si Si Si Si O Si O O O O O O O O Si O Si O O O O Si Si O Si O Si Si O Si O Si O O Si O O Si Si O Si O O O Si O Si O O O O O O O O Si O O O Si O O O O O O Si O O O Si O O O O Hf Hf Hf O O Hf O Hf O Hf O O Hf O O Hf Hf O O Hf Hf O O Hf Hf O O O O Hf O O Hf O Hf O O Hf O O O O O O O Hf O O O O Hf Hf O O O O O Hf Hf O O O O O O O O Hf Hf O Ba Mg O Mg O O O Ba O Mg Mg Mg Ba O O O Ba Ba O O Mg Ba O", "tags": "101101010100101010011001100100000010100100011100110111110010110101011110122222222111122111122121111111221112212121212212111211212211122212122222111111111111111111111111", "positions_angstrom": [[2.944, 10.468, 13.266], [0.029, 0.477, 6.336], [5.39, 1.021, 11.331], [1.44, 0.971, 9.949], [0.359, 4.674, 5.697], [10.114, 3.458, 10.755], [9.82, 3.483, 7.719], [9.428, 0.338, 12.471], [0.684, 6.24, 7.907], [6.934, 0.852, 11.805], [0.181, 1.954, 5.685], [3.672, 9.9, 7.989], [0.099, 7.259, 10.307], [10.15, 7.222, 5.708], [4.598, 3.71, 9.688], [7.643, 7.976, 5.786], [10.389, 6.047, 9.318], [6.54, 6.491, 7.584], [8.519, 3.264, 5.416], [5.232, 10.41, 10.126], [7.161, 6.612, 13.459], [5.299, 6.483, 8.596], [2.772, 0.63, 7.387], [2.086, 9.307, 12.582], [8.212, 10.298, 11.601], [7.267, 3.893, 7.639], [9.726, 9.904, 8.857], [3.338, 4.819, 12.144], [4.418, 3.445, 8.088], [9.18, 8.419, 6.213], [9.658, 9.838, 5.537], [4.358, 3.107, 6.517], [4.987, 6.878, 5.506], [2.139, 1.494, 8.615], [1.482, 1.936, 15.052], [1.559, 10.446, 6.545], [5.29, 8.243, 12.329], [0.732, 6.16, 6.277], [6.57, 6.749, 5.996], [5.444, 7.569, 9.764], [3.713, 6.039, 6.168], [9.44, 8.628, 7.832], [3.912, 6.239, 7.772], [5.374, 2.498, 10.537], [3.784, 9.932, 9.653], [3.642, 6.34, 11.517], [8.556, 4.02, 8.594], [9.779, 0.637, 7.781], [4.341, 0.718, 12.566], [6.696, 8.991, 14.574], [2.232, 6.563, 5.775], [0.548, 2.056, 10.735], [5.507, 5.09, 9.606], [7.806, 8.831, 12.151], [8.651, 3.196, 9.982], [6.729, 8.148, 13.209], [7.074, 5.351, 5.346], [8.817, 5.601, 8.917], [9.654, 3.608, 12.265], [9.993, 3.36, 6.108], [0.418, 4.644, 10.043], [2.815, 0.424, 10.572], [3.708, 4.437, 5.82], [0.657, 10.022, 9.695], [3.584, 1.677, 6.428], [1.982, 4.79, 12.947], [7.146, 3.866, 6.014], [3.338, 3.973, 10.67], [3.304, 8.517, 10.312], [8.598, 10.128, 9.991], [4.477, 7.621, 11.109], [5.812, 2.971, 5.784], [0.963, 0.215, 21.016], [0.964, 6.639, 24.602], [7.968, 6.639, 24.594], [4.468, 0.02, 23.124], [6.217, 2.685, 24.224], [7.967, 0.022, 23.126], [6.217, 4.155, 22.832], [9.719, 6.684, 22.639], [9.716, 2.684, 24.231], [6.674, 3.0, 19.253], [2.907, 8.291, 15.895], [0.999, 2.816, 20.773], [9.8, 2.006, 17.109], [6.218, 6.683, 22.639], [9.718, 4.156, 22.84], [8.029, 4.308, 18.668], [4.445, 5.732, 20.808], [8.015, 0.652, 20.887], [4.258, 9.634, 19.044], [7.968, 5.27, 23.121], [7.963, 3.832, 24.652], [1.639, 8.804, 17.462], [0.967, 5.272, 23.127], [0.368, 7.242, 17.584], [4.603, 2.786, 20.721], [8.025, 5.334, 20.94], [0.87, 4.22, 19.251], [2.842, 1.853, 20.526], [0.934, 5.657, 21.011], [6.467, 5.651, 18.736], [2.714, 1.436, 22.642], [2.716, 9.408, 22.84], [9.933, 1.462, 20.534], [1.896, 6.034, 18.648], [5.562, 8.192, 19.53], [0.965, 0.022, 23.127], [6.219, 1.432, 22.641], [6.342, 6.696, 20.478], [2.713, 6.686, 22.643], [2.822, 3.534, 19.191], [4.467, 5.271, 23.123], [10.474, 8.177, 19.457], [4.469, 6.637, 24.597], [3.879, 6.672, 15.359], [9.716, 9.407, 22.835], [4.468, 3.83, 24.65], [4.466, 0.208, 20.992], [6.218, 9.404, 22.835], [6.102, 1.479, 20.441], [7.963, 7.915, 20.636], [9.101, 7.764, 16.857], [0.966, 1.39, 24.602], [0.836, 3.505, 17.382], [9.566, 6.793, 20.57], [2.717, 2.684, 24.227], [4.585, 4.406, 13.112], [7.966, 9.081, 24.652], [0.964, 9.082, 24.653], [8.439, 0.724, 16.409], [9.741, 5.664, 18.819], [2.681, 6.653, 20.41], [2.716, 7.935, 24.228], [4.468, 9.079, 24.651], [0.967, 3.832, 24.654], [3.412, 9.932, 14.718], [7.967, 1.39, 24.601], [8.48, 3.654, 16.89], [4.466, 1.388, 24.596], [2.717, 4.157, 22.838], [9.716, 1.435, 22.645], [6.217, 7.933, 24.224], [9.716, 7.934, 24.225], [1.812, 1.19, 13.557], [9.632, 9.492, 14.986], [4.866, 4.104, 19.019], [0.05, 2.652, 14.699], [3.853, 4.645, 15.073], [2.737, 2.886, 15.355], [2.804, 0.648, 18.929], [1.13, 7.134, 15.665], [8.067, 9.484, 18.597], [0.953, 0.916, 16.184], [2.82, 3.261, 17.264], [1.229, 9.797, 19.182], [10.434, 1.882, 12.905], [6.172, 6.78, 16.374], [5.817, 0.431, 18.711], [9.514, 3.035, 19.268], [4.52, 4.182, 16.954], [5.771, 0.594, 15.917], [6.96, 4.542, 12.116], [10.148, 0.628, 18.687], [2.784, 8.518, 20.001], [1.376, 8.437, 11.057], [0.015, 5.178, 14.41], [4.416, 8.952, 17.108]]}, "structure_after_r2SCAN": {"cell_angstrom": [10.5, 10.5, 30.0], "elements": "Si Si Si Si O Si O O O O O O O O Si O Si O O O O Si Si O Si O Si Si O Si O Si O O Si O O Si Si O Si O O O Si O Si O O O O O O O O Si O O O Si O O O O O O Si O O O Si O O O O Hf Hf Hf O O Hf O Hf O Hf O O Hf O O Hf Hf O O Hf Hf O O Hf Hf O O O O Hf O O Hf O Hf O O Hf O O O O O O O Hf O O O O Hf Hf O O O O O Hf Hf O O O O O O O O Hf Hf O Ba Mg O Mg O O O Ba O Mg Mg Mg Ba O O O Ba Ba O O Mg Ba O", "tags": "101101010100101010011001100100000010100100011100110111110010110101011110122222222111122111122121111111221112212121212212111211212211122212122222111111111111111111111111", "positions_angstrom": [[3.134, 10.386, 13.11], [0.029, 0.477, 6.336], [5.531, 1.036, 11.227], [1.462, 0.94, 9.946], [0.359, 4.674, 5.697], [10.13, 3.439, 10.766], [9.82, 3.483, 7.719], [9.548, 0.33, 12.448], [0.684, 6.24, 7.907], [7.053, 0.889, 11.757], [0.181, 1.954, 5.685], [3.672, 9.9, 7.989], [0.105, 7.265, 10.28], [10.15, 7.222, 5.708], [4.655, 3.712, 9.674], [7.643, 7.976, 5.786], [10.388, 6.034, 9.318], [6.54, 6.491, 7.584], [8.519, 3.264, 5.416], [5.318, 10.452, 10.006], [7.39, 6.66, 13.402], [5.299, 6.483, 8.596], [2.772, 0.63, 7.387], [2.178, 9.236, 12.511], [8.313, 10.326, 11.579], [7.267, 3.893, 7.639], [9.726, 9.904, 8.857], [3.392, 4.789, 12.113], [4.418, 3.445, 8.088], [9.18, 8.419, 6.213], [9.658, 9.838, 5.537], [4.358, 3.107, 6.517], [4.987, 6.878, 5.506], [2.139, 1.494, 8.615], [1.939, 1.927, 14.832], [1.559, 10.446, 6.545], [5.416, 8.179, 12.316], [0.732, 6.16, 6.277], [6.57, 6.749, 5.996], [5.508, 7.563, 9.753], [3.713, 6.039, 6.168], [9.44, 8.628, 7.832], [3.912, 6.239, 7.772], [5.486, 2.518, 10.47], [3.853, 9.938, 9.639], [3.68, 6.338, 11.494], [8.556, 4.02, 8.594], [9.779, 0.637, 7.781], [4.486, 0.663, 12.411], [6.952, 9.092, 14.421], [2.232, 6.563, 5.775], [0.576, 2.044, 10.711], [5.541, 5.099, 9.579], [7.896, 8.82, 11.96], [8.667, 3.198, 9.98], [6.92, 8.179, 13.119], [7.074, 5.351, 5.346], [8.817, 5.601, 8.917], [9.69, 3.56, 12.283], [9.993, 3.36, 6.108], [0.405, 4.639, 10.045], [2.851, 0.4, 10.542], [3.708, 4.437, 5.82], [0.68, 9.996, 9.662], [3.584, 1.677, 6.428], [1.991, 4.714, 12.808], [7.146, 3.866, 6.014], [3.392, 3.955, 10.633], [3.405, 8.517, 10.295], [8.621, 10.22, 9.956], [4.557, 7.598, 11.11], [5.812, 2.971, 5.784], [1.725, 0.291, 20.666], [1.682, 6.692, 24.276], [8.685, 6.692, 24.268], [5.185, 0.073, 22.798], [6.934, 2.738, 23.898], [8.684, 0.075, 22.8], [6.934, 4.208, 22.506], [10.437, 6.737, 22.313], [10.434, 2.737, 23.905], [7.47, 2.933, 18.937], [3.511, 8.17, 15.687], [1.717, 2.867, 20.45], [10.392, 2.045, 16.861], [6.936, 6.736, 22.313], [10.435, 4.208, 22.514], [8.715, 4.357, 18.413], [5.126, 5.815, 20.557], [8.738, 0.662, 20.582], [4.961, 9.649, 18.746], [8.685, 5.323, 22.795], [8.68, 3.885, 24.326], [2.217, 8.824, 17.138], [1.685, 5.325, 22.801], [1.003, 7.235, 17.322], [5.34, 2.804, 20.368], [8.711, 5.35, 20.574], [1.626, 4.243, 18.906], [3.553, 1.902, 20.224], [1.644, 5.702, 20.685], [7.039, 5.553, 18.427], [3.431, 1.488, 22.316], [3.433, 9.461, 22.514], [10.65, 1.515, 20.228], [2.605, 6.086, 18.335], [6.254, 8.15, 19.095], [1.682, 0.075, 22.801], [6.936, 1.485, 22.315], [7.004, 6.681, 20.148], [3.431, 6.739, 22.317], [3.541, 3.565, 18.883], [5.184, 5.324, 22.797], [11.143, 8.216, 19.171], [5.186, 6.69, 24.271], [4.529, 6.484, 15.41], [10.434, 9.46, 22.509], [5.185, 3.883, 24.324], [5.143, 0.236, 20.653], [6.935, 9.457, 22.509], [6.831, 1.479, 20.143], [8.626, 7.9, 20.295], [9.72, 7.731, 16.559], [1.684, 1.443, 24.276], [1.553, 3.392, 17.115], [10.257, 6.816, 20.264], [3.434, 2.737, 23.901], [4.687, 4.399, 13.016], [8.683, 9.134, 24.326], [1.681, 9.135, 24.327], [9.039, 0.768, 16.157], [10.45, 5.686, 18.499], [3.378, 6.711, 20.105], [3.433, 7.988, 23.902], [5.185, 9.132, 24.325], [1.685, 3.885, 24.328], [3.698, 9.816, 14.495], [8.685, 1.442, 24.275], [9.17, 3.791, 16.588], [5.184, 1.441, 24.27], [3.434, 4.21, 22.512], [10.434, 1.488, 22.319], [6.935, 7.986, 23.898], [10.433, 7.986, 23.899], [2.034, 1.136, 13.346], [10.372, 9.495, 14.798], [5.585, 3.921, 18.587], [0.472, 2.643, 14.631], [4.381, 4.46, 15.121], [3.268, 2.738, 15.09], [3.548, 0.813, 18.474], [1.741, 7.019, 15.431], [8.769, 9.526, 18.336], [1.504, 0.886, 15.984], [3.455, 2.554, 17.132], [1.898, 9.842, 18.85], [10.587, 1.883, 12.884], [6.828, 7.085, 16.259], [6.537, 0.42, 18.419], [10.206, 3.076, 18.97], [5.237, 3.433, 16.662], [6.359, 0.907, 15.793], [7.053, 4.6, 12.104], [10.808, 0.641, 18.408], [3.46, 8.582, 19.662], [1.476, 8.356, 10.993], [0.177, 5.166, 14.472], [4.987, 9.02, 16.824]]}, "run_times": ["melt and quench of 2 cells with the learned potential PET-MAD, 64 runs (168 atoms): 2,081 to 5,093 s each on 4 vCPUs (AMD EPYC, Intel Xeon).", "r²SCAN relaxation, 127 runs (168 atoms): 87 to 958 s each on 16 vCPUs (AMD EPYC, Intel Xeon).", "HSE06 single point, 4 runs (168 atoms): 447 to 773 s each on 16 vCPUs (AMD EPYC, Intel Xeon)."]}